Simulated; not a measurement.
{"material": "amorphous SiO₂/largely crystalline HfO₂ with an oxide layer of 50% B and 50% Ca, at 10.9×10¹⁴ cations/cm²", "family": "thinner and thicker dipole layers between amorphous silica and largely crystalline hafnia", "design": {"dopant": "B", "codopant": "Ca", "share": 50, "cations": 12}, "added_cations_1e14_per_cm2": {"B": 5.44, "Ca": 5.44}, "method": "Learned potentials made this structure. NEP89 quenched the two films, and PET-MAD relaxed them, and then, with every mass set to 25 u, melted the middle of the stack at 5000 K, held it at 3200 K for 4.5 ps, cooled it to 1400 K in 9 ps and then to 100 K, and relaxed it. r²SCAN at 500 eV (PAW, Γ point, dipole correction) then relaxed it for up to 12 steps, towards 0.12 eV/Å. Atoms tagged 0 stayed where the potentials put them, and those tagged 2 moved as one body. The undoped stacks' and crystalline oxides' values were calculated beforehand in the DFT code, with the same PAW files. A threshold shift is the vacuum step of a blank, which is the same stack with a layer of HfO₂, less this stack's. The blank's layer has as many cations as this one. What HSE06 adds to the blank is taken from a blank with eight. No cell was tested for whether bonds still join the silica to the hafnia.", "check_against_measurements": "At this dose the method failed its check. With La, Al and Y, mean shifts from the blank were 0.37 V off, where predicting no shift gives 0.29, though the three came out in the measured order. From the stack with no layer, which wasn't the check's zero, they were 0.20 V off. The measured values were interpolated or scaled from other doses, and the other elements and quantities are unchecked at this one. No measured shift was compared for B. No measured shift was compared for Ca.", "limits": "There is no silicon channel, gate metal or fixed charge, and the layer was put at the interface by hand. The potentials have no explicit long-range electrostatics. PET-MAD's energies favour large dipoles more than r²SCAN's do, so it probably exaggerates differences between layers. The slab's free faces can set its gap. The melt's height is fixed by an assumed volume for each oxide, which the added thickness mostly repeats.", "note": "This is one small glass. Its step scatters from glass to glass by 0.6 to 1.2 V, depending on the layer, so only the mean of many is a prediction. A state's shares are as the DFT code divides it among the atoms, and another division would give other shares.", "zero_of_the_shifts": "The blank only adds HfO₂ to HfO₂, which should shift nothing, yet its vacuum step lies 0.41 ± 0.05 V from that of the stack with no layer, for an unknown cause. So the zero of these shifts is unsure by about that much, and those from the blank were mostly more negative than the measured ones.", "threshold_shift_of_all_cells_V": {"mean": -0.853, "standard_error": 0.074, "cells": 128, "mean_from_the_stack_with_no_layer": -0.443}, "r2SCAN": {"vacuum_step_hafnia_less_silica_eV": -1.134, "slab_gap_eV": 4.266, "highest_filled_state_shares": {"Si": 0.0, "O": 0.93, "Hf": 0.02, "Ca": 0.02, "B": 0.03}, "lowest_empty_state_shares": {"Si": 0.0, "O": 0.4, "Hf": 0.6, "Ca": 0.0, "B": 0.0}, "threshold_shift_V": -0.837, "largest_force_left_eV_per_angstrom": 0.098, "dopants": {"B": {"effective_coordination_number": 2.85, "oxygen_bond_angstrom": 1.371, "share_of_its_oxygens_on_Si": 0.11, "share_of_its_oxygens_on_Hf": 0.56}, "Ca": {"effective_coordination_number": 5.0, "oxygen_bond_angstrom": 2.318, "share_of_its_oxygens_on_Si": 0.25, "share_of_its_oxygens_on_Hf": 0.54}}, "Si_O_Si_bridges": 46, "oxygens_on_one_Si": 4, "O_O_bonds": 0}, "structure_from_the_learned_potentials": {"cell_angstrom": [10.5, 10.5, 30.0], "elements": "Si O Si O O Si Si O Si O O O O Si O Si O O O O Si O Si O O Si Si Si O O O O Si O O Si O O O Si O O O Si O Si O O O O O O O Si Si O O O O O O O Si Si Si O Si O O Si O O O Hf O O O Hf Hf O Hf O O O O O O O O O O Hf O O O Hf O O O Hf O O O O O Hf O O O Hf O Hf O Hf Hf O Hf O O O O O Hf Hf O Hf Hf O O O Hf O Hf Hf O O Hf O O O Hf O Hf Hf Ca B O O O O O O O O B O B O O O Ca Ca Ca Ca O B O B O B Ca", "tags": "000011000110111111111010000111101010110101001101010011001110000000001100122111212212122122211111112122112221221221221211122211112212211221222111111111111111111111111111111", "positions_angstrom": [[4.75, 7.036, 8.837], [2.42, 5.132, 6.091], [0.911, 1.338, 6.356], [9.968, 1.146, 5.587], [8.099, 0.745, 12.229], [7.329, 5.632, 9.556], [4.015, 5.354, 6.468], [6.361, 6.863, 9.047], [9.177, 10.267, 6.02], [10.306, 8.276, 10.055], [5.297, 1.107, 12.016], [8.077, 5.046, 8.189], [1.968, 3.525, 12.762], [4.01, 0.774, 11.065], [6.242, 4.615, 10.231], [0.222, 8.319, 11.614], [2.761, 4.982, 10.692], [6.195, 5.544, 12.746], [4.451, 0.898, 9.514], [2.248, 8.716, 9.399], [1.6, 4.657, 9.618], [4.184, 5.686, 8.077], [3.071, 8.461, 10.761], [8.884, 2.545, 8.301], [4.571, 6.675, 5.68], [6.017, 2.934, 6.443], [1.333, 4.062, 6.684], [6.821, 1.531, 11.612], [1.864, 8.147, 11.834], [6.975, 3.049, 12.111], [3.8, 9.712, 11.397], [9.097, 10.41, 7.66], [1.35, 2.539, 11.613], [2.568, 8.235, 5.7], [2.598, 1.562, 11.214], [8.727, 3.839, 7.328], [10.174, 9.688, 12.22], [6.961, 1.266, 10.004], [7.56, 3.459, 6.239], [8.995, 5.968, 12.344], [10.188, 4.301, 6.691], [4.462, 3.822, 12.114], [1.618, 2.688, 5.85], [0.97, 7.788, 9.052], [1.047, 6.161, 9.249], [9.624, 0.613, 11.702], [4.386, 8.223, 7.776], [0.137, 1.73, 12.309], [6.209, 0.022, 7.695], [9.742, 0.737, 10.093], [0.701, 8.116, 7.518], [10.209, 9.089, 5.499], [0.751, 3.489, 10.427], [3.09, 4.679, 12.277], [6.171, 10.5, 6.065], [0.667, 1.459, 7.955], [8.378, 5.98, 10.787], [2.984, 5.836, 13.331], [4.142, 7.33, 10.324], [5.818, 1.536, 5.604], [7.659, 10.104, 5.49], [1.819, 3.884, 8.206], [4.148, 8.184, 6.154], [5.887, 1.155, 8.805], [1.2, 8.951, 6.214], [4.926, 4.071, 6.051], [9.696, 1.158, 8.546], [5.078, 9.391, 5.564], [9.485, 4.619, 12.984], [5.972, 4.28, 11.8], [1.77, 10.483, 6.225], [5.759, 2.565, 8.014], [6.581, 5.926, 18.88], [4.329, 2.494, 24.086], [0.329, 9.498, 22.498], [5.455, 8.775, 16.563], [9.111, 6.023, 18.927], [0.026, 9.476, 20.478], [6.995, 7.744, 22.983], [2.902, 9.828, 14.582], [4.332, 5.993, 24.085], [3.186, 0.745, 24.508], [9.478, 7.706, 20.778], [5.628, 7.742, 24.456], [1.341, 6.111, 18.884], [0.331, 5.996, 22.498], [5.58, 9.497, 22.499], [3.976, 6.178, 18.589], [0.376, 4.244, 24.452], [8.105, 2.494, 22.694], [8.108, 5.994, 22.692], [5.316, 2.485, 20.442], [6.684, 7.842, 20.784], [0.604, 9.558, 15.13], [6.699, 0.703, 20.712], [8.04, 7.664, 19.303], [1.469, 0.682, 20.866], [4.11, 0.782, 20.621], [8.436, 4.244, 24.506], [0.115, 5.956, 20.409], [5.577, 2.495, 22.499], [3.187, 7.745, 24.507], [3.813, 9.536, 18.754], [1.501, 7.851, 20.791], [0.326, 2.493, 22.495], [9.581, 2.493, 24.082], [3.185, 4.245, 24.51], [6.538, 5.959, 15.102], [5.627, 4.243, 24.455], [9.584, 9.493, 24.086], [8.945, 0.468, 17.077], [9.58, 5.993, 24.083], [0.379, 0.745, 24.455], [5.243, 9.538, 20.336], [1.744, 4.244, 22.982], [2.857, 9.495, 22.696], [2.651, 7.701, 18.994], [5.58, 5.994, 22.498], [1.419, 4.243, 20.866], [5.759, 1.639, 16.594], [4.225, 4.173, 20.405], [8.438, 0.746, 24.51], [4.331, 9.494, 24.084], [6.994, 0.744, 22.984], [7.48, 7.88, 17.284], [2.638, 0.704, 19.159], [0.026, 9.82, 17.068], [9.461, 0.873, 20.386], [2.854, 2.495, 22.697], [2.858, 5.993, 22.696], [7.968, 4.339, 19.143], [5.627, 0.746, 24.457], [1.744, 0.744, 22.98], [5.179, 5.959, 20.341], [6.569, 2.491, 18.708], [8.106, 9.495, 22.702], [1.746, 7.744, 22.981], [9.102, 9.387, 18.98], [8.437, 7.742, 24.509], [0.378, 7.746, 24.454], [6.993, 4.244, 22.981], [9.237, 2.67, 18.525], [8.126, 0.764, 18.862], [0.176, 2.564, 20.356], [5.397, 6.503, 16.841], [5.513, 2.1, 17.775], [10.254, 7.813, 17.043], [1.936, 0.294, 16.608], [0.662, 6.229, 15.567], [6.726, 4.147, 20.826], [9.429, 4.196, 20.558], [8.353, 4.263, 17.073], [4.172, 7.758, 20.532], [10.39, 3.174, 16.364], [1.847, 10.119, 15.36], [6.554, 9.631, 18.584], [6.494, 8.836, 17.38], [8.039, 6.734, 13.482], [10.252, 7.028, 12.404], [2.151, 7.644, 16.856], [4.298, 0.059, 16.14], [2.068, 7.647, 14.191], [0.518, 4.178, 14.492], [8.729, 6.344, 15.967], [1.215, 9.627, 18.814], [6.862, 6.068, 13.824], [4.26, 2.144, 18.443], [0.89, 7.155, 16.553], [1.494, 2.331, 18.869], [9.384, 3.33, 17.174], [2.627, 4.271, 18.826]]}, "structure_after_r2SCAN": {"cell_angstrom": [10.5, 10.5, 30.0], "elements": "Si O Si O O Si Si O Si O O O O Si O Si O O O O Si O Si O O Si Si Si O O O O Si O O Si O O O Si O O O Si O Si O O O O O O O Si Si O O O O O O O Si Si Si O Si O O Si O O O Hf O O O Hf Hf O Hf O O O O O O O O O O Hf O O O Hf O O O Hf O O O O O Hf O O O Hf O Hf O Hf Hf O Hf O O O O O Hf Hf O Hf Hf O O O Hf O Hf Hf O O Hf O O O Hf O Hf Hf Ca B O O O O O O O O B O B O O O Ca Ca Ca Ca O B O B O B Ca", "tags": "000011000110111111111010000111101010110101001101010011001110000000001100122111212212122122211111112122112221221221221211122211112212211221222111111111111111111111111111111", "positions_angstrom": [[4.75, 7.036, 8.837], [2.42, 5.132, 6.091], [0.911, 1.338, 6.356], [9.968, 1.146, 5.587], [8.122, 0.742, 12.226], [7.306, 5.614, 9.525], [4.015, 5.354, 6.468], [6.361, 6.863, 9.047], [9.177, 10.267, 6.02], [10.271, 8.235, 10.035], [5.32, 1.019, 12.0], [8.077, 5.046, 8.189], [1.96, 3.485, 12.765], [4.013, 0.714, 11.067], [6.232, 4.522, 10.096], [0.174, 8.269, 11.595], [2.724, 5.002, 10.737], [6.092, 5.576, 12.465], [4.462, 0.852, 9.52], [2.23, 8.729, 9.42], [1.605, 4.654, 9.623], [4.184, 5.686, 8.077], [3.036, 8.412, 10.784], [8.884, 2.545, 8.301], [4.571, 6.675, 5.68], [6.017, 2.934, 6.443], [1.333, 4.062, 6.684], [6.827, 1.496, 11.602], [1.805, 7.989, 11.79], [6.942, 3.03, 12.068], [3.731, 9.674, 11.438], [9.097, 10.41, 7.66], [1.378, 2.511, 11.588], [2.568, 8.235, 5.7], [2.604, 1.519, 11.207], [8.727, 3.839, 7.328], [10.212, 9.678, 12.174], [6.973, 1.253, 9.993], [7.56, 3.459, 6.239], [8.942, 5.879, 12.29], [10.188, 4.301, 6.691], [4.432, 3.697, 11.998], [1.618, 2.688, 5.85], [0.97, 7.788, 9.052], [1.062, 6.156, 9.237], [9.642, 0.599, 11.693], [4.386, 8.223, 7.776], [0.156, 1.719, 12.326], [6.209, 0.022, 7.695], [9.766, 0.75, 10.093], [0.701, 8.116, 7.518], [10.209, 9.089, 5.499], [0.777, 3.451, 10.406], [3.11, 4.608, 12.291], [6.171, 10.5, 6.065], [0.667, 1.459, 7.955], [8.324, 6.0, 10.751], [3.145, 5.73, 13.387], [4.132, 7.32, 10.316], [5.818, 1.536, 5.604], [7.659, 10.104, 5.49], [1.819, 3.884, 8.206], [4.148, 8.184, 6.154], [5.887, 1.155, 8.805], [1.2, 8.951, 6.214], [4.926, 4.071, 6.051], [9.696, 1.158, 8.546], [5.078, 9.391, 5.564], [9.485, 4.474, 12.708], [5.916, 4.212, 11.655], [1.77, 10.483, 6.225], [5.759, 2.565, 8.014], [6.033, 5.358, 18.578], [3.733, 1.917, 23.785], [-0.267, 8.921, 22.196], [4.948, 8.134, 16.235], [8.565, 5.431, 18.582], [-0.556, 8.889, 20.192], [6.399, 7.167, 22.682], [2.401, 9.417, 14.452], [3.736, 5.416, 23.784], [2.59, 0.168, 24.206], [8.896, 7.102, 20.483], [5.032, 7.166, 24.154], [0.795, 5.556, 18.563], [-0.265, 5.419, 22.196], [4.984, 8.92, 22.198], [3.443, 5.616, 18.275], [-0.22, 3.667, 24.151], [7.509, 1.917, 22.393], [7.512, 5.418, 22.391], [4.708, 1.919, 20.147], [6.098, 7.269, 20.481], [0.097, 9.103, 14.92], [6.111, 0.12, 20.409], [7.474, 7.064, 19.024], [0.878, 0.105, 20.561], [3.519, 0.215, 20.313], [7.84, 3.668, 24.204], [-0.44, 5.376, 20.095], [4.981, 1.919, 22.198], [2.592, 7.168, 24.206], [3.259, 8.987, 18.432], [0.92, 7.262, 20.494], [-0.27, 1.916, 22.193], [8.985, 1.916, 23.781], [2.589, 3.668, 24.209], [6.274, 5.478, 14.865], [5.031, 3.666, 24.154], [8.988, 8.917, 23.784], [8.344, -0.114, 16.811], [8.984, 5.416, 23.781], [-0.217, 0.169, 24.153], [4.662, 8.983, 20.03], [1.148, 3.668, 22.68], [2.262, 8.918, 22.394], [2.112, 7.14, 18.712], [4.984, 5.417, 22.197], [0.836, 3.677, 20.551], [5.109, 1.215, 16.252], [3.648, 3.616, 20.107], [7.842, 0.17, 24.208], [3.735, 8.918, 23.783], [6.398, 0.168, 22.683], [7.002, 7.327, 17.004], [2.029, 0.141, 18.843], [-0.562, 9.253, 16.824], [8.876, 0.283, 20.108], [2.259, 1.918, 22.395], [2.262, 5.417, 22.394], [7.383, 3.757, 18.864], [5.032, 0.169, 24.155], [1.148, 0.167, 22.679], [4.616, 5.4, 20.026], [5.967, 1.912, 18.414], [7.51, 8.918, 22.4], [1.15, 7.168, 22.68], [8.528, 8.799, 18.7], [7.841, 7.165, 24.208], [-0.218, 7.169, 24.152], [6.397, 3.668, 22.68], [8.654, 2.066, 18.263], [7.532, 0.177, 18.598], [-0.415, 1.986, 20.065], [4.798, 5.895, 16.396], [4.904, 1.596, 17.468], [9.822, 7.239, 16.768], [1.372, -0.188, 16.474], [0.29, 5.569, 15.404], [6.14, 3.568, 20.527], [8.843, 3.626, 20.268], [7.711, 3.601, 16.806], [3.591, 7.198, 20.233], [9.776, 2.591, 16.092], [1.324, 9.678, 15.203], [5.971, 9.065, 18.253], [5.978, 8.23, 17.07], [7.96, 6.432, 13.521], [10.129, 7.024, 12.426], [1.715, 7.117, 16.577], [3.79, -0.534, 16.054], [1.689, 7.214, 14.094], [0.106, 3.545, 14.302], [8.338, 5.681, 15.92], [0.648, 9.027, 18.544], [6.708, 5.831, 13.668], [3.657, 1.603, 18.148], [0.464, 6.556, 16.327], [0.911, 1.779, 18.588], [8.764, 2.702, 16.907], [2.073, 3.704, 18.519]]}, "run_times": ["melt and quench of 2 cells with the learned potential PET-MAD, 64 runs (171 atoms): 2,069 to 6,524 s each on 4 vCPUs (AMD EPYC, Intel Xeon).", "r²SCAN relaxation, 128 runs (171 atoms): 123 to 849 s each on 16 vCPUs (AMD EPYC, Intel Xeon).", "HSE06 single point, 4 runs (171 atoms): 473 to 707 s each on 16 vCPUs (AMD EPYC)."]}